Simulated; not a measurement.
{"formula": "SrLa2Te4", "space_group": "Imma", "property": "effective masses", "method": {"name": "r²SCAN+rVV10 without spin–orbit coupling or phonons, as the bare bands' conductivity masses, averaged over each edge's carriers at 300 K", "program": "The DFT code and BoltzTraP2 26.3.1", "known_error": "In our tests against HSE06 with spin–orbit coupling, r²SCAN's mean masses were 8% off for the electrons of 12 semiconductors and 13% off for the holes of nine, which were mostly too light."}, "notes": ["A carrier's mass is the harmonic mean over directions.", "The distance to the next band is the least at one k-point, among the states within 0.1 eV of the edge.", "Spin–orbit coupling on its heavy atoms can change the masses markedly.", "Coordinates of k are in the reciprocal axes of the conventional cell.", "The remaining notes are on the crystal's structure and ground state.", "The gap in r²SCAN+rVV10 is typically 20 to 30% too narrow, by our tests.", "With spin–orbit coupling a gap in r²SCAN+rVV10 is usually too narrow, so it needn't be nearer the real one than the gap without."], "structure": {"cell": {"a": 9.306, "b": 9.302, "c": 12.926}, "sites": [["Sr", "4a", 0, 0, 0], ["La", "4b", 0, 0, 0.5], ["La", "4c", 0.25, 0.25, 0.25], ["Te", "8h", 0, 0.0096, 0.2541], ["Te", "8i", 0.2434, 0.25, 0.5022]], "relaxed_in": "r²SCAN+rVV10", "starting_structure": "a calculated one from the Alexandria database"}, "values": {"electron_mass_mₑ": 0.46, "electron_masses_by_direction_mₑ": {"along b": 0.33, "along a": 0.33, "along c": 1.7}, "electron_density_of_states_mass_mₑ": 0.56, "effective_density_of_conduction_states_at_300_K_per_cm3": 1e+19, "conduction_bottom_at": "Γ", "distance_to_the_next_conduction_band_eV": 0.06, "hole_mass_mₑ": 1.3, "hole_masses_by_direction_mₑ": {"along b": 0.83, "along c": 1.6, "along a": 2.2}, "hole_density_of_states_mass_mₑ": 2.0, "effective_density_of_valence_states_at_300_K_per_cm3": 7.3e+19, "valence_top_at": "near k = (0.17, 0, 0)", "distance_to_the_next_valence_band_eV": 0.0}, "ground_state": {"method": "r²SCAN+rVV10", "program": "dft", "energy_above_hull_meV_per_atom": 87, "magnetic_order": "none"}, "notes_on_the_results": {"notes": ["The valence band comes within 0.02 eV of its top at Γ too.", "The remaining notes are on the crystal's structure and ground state.", "The crystal lies 87 meV per atom above another structure of this formula, one built by analogy in space group I-42d."]}, "run_times": {"this_property": ["r²SCAN+rVV10 single point with band energies, 6 runs (14 atoms, 16 k-points): from 10 s (bands at 27 k-points) to 89 s (bands at 320 k-points) on 16 vCPUs, summing to 4.5 min.", "r²SCAN+rVV10 single point with band energies (14 atoms, 16 k-points, bands at 1 k-point): 19 s on 4 vCPUs (Intel Xeon).", "BoltzTraP2, band interpolation and Boltzmann transport (14 atoms, 6 bands, 567 irreducible k-points): 16 s on 4 vCPUs (Intel Xeon).", "Together these used 75 vCPU-minutes."]}}